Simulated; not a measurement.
{"material": "amorphous Al₂O₃", "defect": "C in place of O", "method": "These results are calculated by density functional theory, in the hybrid HSE06 unless a key names another functional. The film is modelled by 6 periodic cells, with no surface, which were chosen from 8 for a low energy and a wide gap. First the learned potential PET-MAD-S 1.6 quenched them from the melt at about 60 K/ps, with springs to keep hot anions from pairing. r²SCAN then aged each by keeping whichever of over 100 local disturbances lowered it, and r²SCAN+rVV10 relaxed it to zero stress. Plain r²SCAN then relaxed its atoms once more. Each site is a random O atom of a cell. The film only relaxes about the defect, and isn't melted or annealed with it, so an impurity that was there during growth may be bonded otherwise. Our plane-wave PAW DFT code relaxed each charge at fixed volume and spin, first in r²SCAN (500 eV) from distorted starts and from the neighbouring charges' structures, and then in HSE06 (450 eV) from the best of those, at the k-point (¼, ¼, ¼), with Γ too for the band edges. Spin–orbit coupling and zero-point motion are left out. Charged cells have Kumagai and Oba's correction, and vertical levels that of Gake et al., both in our own code, with the film's dielectric constants from perturbation theory in r²SCAN, at Γ in one to three of its cells.", "known_error": "In our tests, mostly on vacancies, H and main-group guests in oxides and nitrides, a site's thermodynamic level in HSE06 moved by 0.05 eV in VASP at the same structures (root mean square), by 0.2 in a cell four times as large, and by 0.2 with 60% more starts, which moved a mean of six sites by 0.1. Most hardly moved, and a few by 1 eV or more. Those starts moved HSE06's vertical levels by 0.4 eV, and formation energies in both HSE06 and r²SCAN by 0.2, apart from two sites in Si₃N₄. Where we compared them, HSE06's gaps of such cells lay from about 1.5 eV under measured ones (SiO₂ and AlN) to about 1 over (Nb₂O₅), so whether a level near an edge is in a real film's gap isn't settled.", "check_against_measurements": "In HSE06, eleven vertical levels in amorphous oxides were 0.9 eV from measured absorption, photoemission and detrapping energies (root mean square), which misses our bar of 0.6, though an absorption also has the attraction that these leave out. The error in a change was 1.2 eV, against 2.1 for predicting none. HSE06's thermodynamic levels in two silicate glasses failed against redox potentials in melts: under 80% of pairs were in order, and changes were worse than predicting none. A melt compensates each charge and these cells don't, and the errors follow the defect's charge, by about 1 eV for each unit.", "definitions": "A level is the Fermi level at which two relaxed charges are equal in energy, whatever barrier lies between them. A vertical level keeps the atoms of its first charge, and has no attraction between electron and hole. Each method's edges are its own highest filled and lowest empty levels of the same cell with nothing added. They can be tail states, and they and the film's own traps can lie on the miscoordinated atoms that a fast quench leaves. U is the level at which a charge gains an electron less that at which it loses one. It is given only at sites where every carrier is on or beside the defect, so its mean needn't be the difference of the mean levels. A carrier counts as spread if under about half of it lies in a sphere of 15 atoms' volume. So small a cell can't hold a shallow, hydrogen-like state. A state with no unpaired electron is spin-restricted. Each method has its own state of each charge, which is the lowest that it found, except that one with a spread carrier has to be 0.7 eV lower to count, and one with a carrier trapped elsewhere 0.5 eV. Charges that weren't tried can be lower, as the film itself can trap further carriers. A bond is any contact within 0.45 Å of the covalent radii's sum that no third atom bridges at over 80°. Formation energies have the Fermi level at the method's own valence edge, and exchange atoms with graphite and O₂ molecules. They leave out what the glass itself gained, where undoing the defect shows a gain. An atom's spin or share is that in its Voronoi cell.", "charges_tried": ["+2", "+1", "0", "−1", "−2"], "site": "1 of 6", "place_angstrom": [0.46, 6.75, 3.66], "bonds_of_the_O_that_was_there_in_r2scan": "Al at 1.73, Al at 1.74, Al at 2.00 Å", "the_host_cells_atoms_by_number_of_bonds_in_r2scan": {"Al": {"4": 16, "5": 25, "6": 3}, "O": {"3": 57, "4": 9}}, "structure_before_relaxing_made_from_the_r2scan_host": {"lattice_angstrom": [[10.449, 0.259, -0.019], [0.262, 10.756, 0.165], [-0.018, 0.166, 10.526]], "positions_angstrom": {"Al1": [6.58, 10.98, 6.12], "Al2": [1.52, 3.31, 2.31], "Al3": [10.37, 10.93, 10.51], "Al4": [8.77, 9.14, 6.63], "Al5": [0.96, 8.06, 4.69], "Al6": [7.98, 6.15, 5.68], "Al7": [7.41, 5.79, 0.95], "Al8": [1.61, 1.05, 4.25], "Al9": [8.69, 9.91, 3.99], "Al10": [6.87, 8.11, 9.58], "Al11": [3.22, 6.97, 6.41], "Al12": [0.59, 3.12, 9.96], "Al13": [7.49, 10.69, 8.89], "Al14": [1.97, 8.17, 0.34], "Al15": [7.81, 3.78, 6.49], "Al16": [9.69, 1.61, 2.25], "Al17": [3.84, 7.44, 8.91], "Al18": [6.01, 8.2, 6.85], "Al19": [8.77, 5.45, 8.91], "Al20": [4.64, 2.1, 4.0], "Al21": [2.36, 0.94, 8.54], "Al22": [9.95, 7.95, 9.27], "Al23": [9.3, 7.01, 3.03], "Al24": [0.28, 5.63, 0.72], "Al25": [6.92, 1.86, 1.5], "Al26": [3.53, 3.02, 10.41], "Al27": [8.29, 2.46, 8.82], "Al28": [2.07, 0.73, 1.0], "Al29": [0.48, 2.52, 6.94], "Al30": [1.43, 8.69, 7.69], "Al31": [2.34, 6.33, 3.1], "Al32": [4.79, 7.46, 1.51], "Al33": [3.37, 9.71, 3.6], "Al34": [5.03, 2.28, 7.23], "Al35": [3.55, 10.23, 6.75], "Al36": [7.92, 4.07, 3.42], "Al37": [2.69, 4.0, 5.0], "Al38": [4.94, 5.2, 5.42], "Al39": [5.03, 4.35, 2.28], "Al40": [3.0, 4.25, 7.91], "Al41": [9.11, 1.53, 5.36], "Al42": [6.05, 3.78, 9.64], "Al43": [5.94, 10.16, 3.1], "Al44": [8.3, 9.64, 1.15], "O45": [1.94, 4.58, 3.37], "O46": [7.37, 9.26, 7.85], "O47": [2.87, 2.28, 4.47], "O48": [5.61, 1.81, 5.51], "O49": [8.24, 3.07, 4.85], "O50": [7.26, 5.09, 9.97], "O51": [0.45, 1.38, 5.6], "O52": [5.01, 6.96, 5.99], "O53": [10.07, 8.86, 7.75], "O54": [2.48, 8.13, 3.67], "O55": [6.75, 4.95, 2.36], "O56": [8.8, 0.74, 9.12], "O57": [8.7, 5.3, 7.07], "O58": [3.09, 5.77, 5.11], "O59": [8.58, 5.74, 4.06], "O60": [0.42, 1.44, 0.49], "O61": [3.13, 1.2, 10.1], "O62": [4.38, 0.35, 3.52], "O63": [6.9, 3.4, 7.97], "O64": [2.2, 10.81, 2.81], "O65": [1.96, 10.34, 7.85], "O66": [0.55, 2.14, 3.14], "O67": [9.4, 3.76, 9.33], "O68": [7.03, 10.84, 1.94], "O69": [7.63, 7.79, 6.01], "O70": [8.44, 10.92, 6.26], "O71": [6.68, 4.94, 5.61], "O72": [0.93, 1.95, 8.52], "O73": [2.21, 3.86, 9.5], "O74": [0.57, 3.97, 1.0], "O75": [9.1, 6.2, 1.45], "O76": [1.55, 7.63, 6.25], "O77": [3.39, 8.48, 7.52], "O78": [3.28, 6.01, 8.01], "O79": [5.64, 2.51, 2.51], "O80": [9.16, 0.23, 1.28], "O81": [1.66, 3.81, 6.61], "O82": [7.11, 9.7, 10.31], "O83": [8.29, 7.22, 9.16], "O84": [4.59, 4.06, 4.02], "O85": [6.38, 7.2, 0.72], "O86": [4.09, 6.06, 2.31], "O87": [1.51, 6.75, 1.33], "O88": [4.86, 3.98, 0.5], "O89": [5.26, 9.76, 6.36], "O90": [4.51, 3.19, 8.81], "O91": [9.11, 2.58, 7.05], "O92": [5.56, 7.6, 8.55], "O93": [9.7, 9.16, 10.57], "O94": [8.35, 2.8, 2.16], "O95": [4.81, 8.87, 2.59], "O96": [3.57, 1.15, 7.28], "O97": [8.56, 8.64, 2.68], "O98": [4.19, 3.9, 6.51], "O99": [6.98, 2.36, 10.28], "O100": [3.71, 7.99, 10.61], "O101": [1.62, 10.07, 10.91], "O102": [6.21, 0.95, 7.76], "O103": [2.65, 10.26, 5.2], "O104": [9.19, 0.72, 3.74], "O105": [2.79, 2.45, 1.48], "O106": [7.01, 10.05, 4.48], "O107": [9.82, 9.03, 5.05], "O108": [10.35, 6.18, 9.54], "O109": [1.44, 7.9, 9.27], "C110": [0.46, 6.75, 3.66]}}, "gap_in_hse06_ev": 5.67, "gap_in_r2scan_ev": 4.57, "levels": [{"charges": "+2/+1", "above_valence_edge_in_hse06_ev": 2.8, "below_conduction_edge_in_hse06_ev": 2.88, "above_valence_edge_in_r2scan_ev": 1.76}, {"charges": "+1/0", "above_valence_edge_in_hse06_ev": 2.85, "below_conduction_edge_in_hse06_ev": 2.83, "above_valence_edge_in_r2scan_ev": 2.04}, {"charges": "0/−1", "above_valence_edge_in_hse06_ev": 4.32, "below_conduction_edge_in_hse06_ev": 1.35, "above_valence_edge_in_r2scan_ev": 3.3}, {"charges": "−1/−2", "above_valence_edge_in_hse06_ev": 5.15, "below_conduction_edge_in_hse06_ev": 0.52, "above_valence_edge_in_r2scan_ev": 4.34}], "vertical_levels": [{"from_charge": "+1", "to_charge": "+2", "above_valence_edge_in_hse06_ev": 0.56, "below_conduction_edge_in_hse06_ev": 5.12}, {"from_charge": "+1", "to_charge": "0", "above_valence_edge_in_hse06_ev": 5.15, "below_conduction_edge_in_hse06_ev": 0.52}, {"from_charge": "0", "to_charge": "+1", "above_valence_edge_in_hse06_ev": 1.03, "below_conduction_edge_in_hse06_ev": 4.64}, {"from_charge": "−1", "to_charge": "0", "above_valence_edge_in_hse06_ev": 1.94, "below_conduction_edge_in_hse06_ev": 3.74}, {"from_charge": "−1", "to_charge": "−2", "above_valence_edge_in_hse06_ev": 6.41, "below_conduction_edge_in_hse06_ev": -0.74, "notes_on_hse06": ["Here it lies within the conduction band."]}, {"from_charge": "−2", "to_charge": "−1", "above_valence_edge_in_hse06_ev": 3.9, "below_conduction_edge_in_hse06_ev": 1.77}], "u_by_charge_in_hse06_ev": {"+1": 0.05, "0": 1.48, "−1": 0.83}, "states_in_hse06": [{"charge": "+2", "unpaired_electrons": 0, "carriers": "on or beside the defect", "lowest_of_the_charges_tried_at_fermi_levels": "below 2.80 eV", "formation_energy_in_r2scan_ev": 4.69, "correction_included_in_hse06_ev": 0.88, "bonds_of_the_added_C": "O at 1.47, O at 1.51, Al at 2.00, Al at 2.14 Å", "new_bonds_between_anions": ["O54–C110 at 1.47 Å", "O87–C110 at 1.51 Å"], "other_minima": [{"uncorrected_energy_over_this_in_hse06_ev": 0.81, "unpaired_electrons": 2}], "unpaired_electrons_tried_in_either_method": [0, 2], "starts": {"HSE06": 2, "r²SCAN": 15}, "largest_force_ev_per_angstrom": 0.017, "relaxed_positions_of_atoms_that_moved_over_0.15_angstrom": {"Al5": [1.12, 8.74, 4.88], "Al14": [1.89, 8.33, 0.29], "Al23": [9.5, 7.16, 3.02], "Al31": [2.65, 5.89, 3.41], "Al33": [3.33, 9.82, 3.45], "Al37": [2.78, 3.82, 5.16], "Al39": [5.12, 4.21, 2.3], "O45": [1.91, 4.35, 3.6], "O46": [7.34, 9.36, 7.71], "O47": [2.93, 2.13, 4.57], "O54": [1.69, 8.42, 3.23], "O59": [8.84, 5.84, 4.06], "O71": [6.79, 4.95, 5.48], "O80": [9.03, 0.36, 1.18], "O87": [1.19, 7.05, 1.35], "O95": [4.64, 8.79, 2.67], "O101": [1.59, 10.22, 10.81], "O103": [2.49, 10.01, 5.1], "C110": [1.17, 7.1, 2.86]}}, {"charge": "+1", "unpaired_electrons": 1, "carriers": "on or beside the defect", "lowest_of_the_charges_tried_at_fermi_levels": "above 2.80 eV and below 2.85 eV", "formation_energy_in_r2scan_ev": 6.45, "correction_included_in_hse06_ev": 0.2, "bonds_of_the_added_C": "O at 1.48, Al at 1.97, Al at 2.01 Å", "new_bonds_between_anions": ["O87–C110 at 1.47 Å"], "atoms_with_most_spin": [{"atom": "C110", "spin": 0.72}], "unpaired_electrons_tried_in_either_method": [1, 3], "starts": {"HSE06": 2, "r²SCAN": 14}, "largest_force_ev_per_angstrom": 0.021, "relaxed_positions_of_atoms_that_moved_over_0.15_angstrom": {"Al5": [1.31, 8.6, 4.82], "Al7": [7.26, 5.7, 0.96], "Al14": [1.88, 8.3, 0.27], "Al23": [9.29, 7.07, 2.89], "Al24": [0.06, 5.66, 0.72], "Al31": [2.57, 6.19, 3.47], "Al37": [2.79, 3.87, 5.11], "O45": [1.98, 4.46, 3.58], "O46": [7.36, 9.37, 7.64], "O47": [2.94, 2.15, 4.56], "O54": [2.66, 8.11, 3.76], "O59": [8.73, 5.8, 4.02], "O71": [6.77, 4.94, 5.48], "O75": [8.88, 6.22, 1.36], "O87": [1.08, 7.06, 1.28], "O103": [2.46, 10.13, 5.18], "O107": [9.97, 9.02, 4.9], "C110": [0.8, 6.74, 2.69]}}, {"charge": "0", "unpaired_electrons": 0, "carriers": "on or beside the defect", "lowest_of_the_charges_tried_at_fermi_levels": "above 2.85 eV and below 4.32 eV", "formation_energy_in_r2scan_ev": 8.49, "bonds_of_the_added_C": "O at 1.60, Al at 1.94, Al at 2.06, Al at 2.09, Al at 2.18 Å", "new_bonds_between_anions": ["O87–C110 at 1.60 Å"], "other_minima": [{"uncorrected_energy_over_this_in_hse06_ev": 0.89, "unpaired_electrons": 2}], "unpaired_electrons_tried_in_either_method": [0, 2], "starts": {"HSE06": 2, "r²SCAN": 21}, "largest_force_ev_per_angstrom": 0.011, "relaxed_positions_of_atoms_that_moved_over_0.15_angstrom": {"Al3": [10.33, 11.05, 10.44], "Al5": [1.0, 8.0, 4.47], "Al7": [7.24, 5.73, 0.96], "Al14": [1.87, 8.36, 0.24], "Al23": [9.21, 7.08, 2.92], "Al24": [0.13, 5.77, 0.96], "Al31": [2.58, 6.13, 3.41], "Al37": [2.78, 3.85, 5.11], "O45": [2.0, 4.42, 3.57], "O46": [7.34, 9.35, 7.68], "O47": [2.95, 2.17, 4.55], "O54": [2.7, 8.05, 3.8], "O75": [8.84, 6.24, 1.39], "O76": [1.5, 7.57, 6.11], "O85": [6.21, 7.14, 0.69], "O87": [1.11, 7.27, 1.38], "O93": [9.69, 9.28, 10.46], "O101": [1.61, 10.26, 10.71], "O107": [9.81, 8.91, 4.91], "O108": [10.28, 6.27, 9.7], "C110": [0.7, 6.74, 2.83]}}, {"charge": "−1", "unpaired_electrons": 1, "carriers": "on or beside the defect", "lowest_of_the_charges_tried_at_fermi_levels": "above 4.32 eV and below 5.15 eV", "formation_energy_in_r2scan_ev": 11.78, "correction_included_in_hse06_ev": 0.22, "bonds_of_the_added_C": "Al at 1.86, Al at 1.92, Al at 2.00, Al at 2.33 Å", "atoms_with_most_spin": [{"atom": "C110", "spin": 0.76}], "unpaired_electrons_tried_in_either_method": [1], "starts": {"HSE06": 1, "r²SCAN": 14}, "largest_force_ev_per_angstrom": 0.024, "relaxed_positions_of_atoms_that_moved_over_0.15_angstrom": {"Al5": [0.89, 7.84, 4.58], "Al23": [9.07, 7.02, 2.98], "Al24": [0.23, 5.77, 1.08], "O45": [2.21, 4.48, 3.33], "O59": [8.43, 5.75, 4.08], "O71": [6.67, 4.95, 5.77], "O75": [8.87, 6.23, 1.41], "O87": [1.69, 6.83, 1.21], "O97": [8.41, 8.68, 2.66], "O108": [10.31, 6.23, 9.78], "C110": [0.44, 6.48, 3.29]}}, {"charge": "−2", "unpaired_electrons": 0, "lowest_of_the_charges_tried_at_fermi_levels": "above 5.15 eV", "formation_energy_in_r2scan_ev": 16.13, "correction_included_in_hse06_ev": 0.87, "bonds_of_the_added_C": "Al at 1.81, Al at 1.87, Al at 1.97, Al at 2.15 Å", "unpaired_electrons_tried_in_either_method": [0], "starts": {"HSE06": 1, "r²SCAN": 8}, "largest_force_ev_per_angstrom": 0.027, "relaxed_positions_of_atoms_that_moved_over_0.15_angstrom": {"Al5": [0.85, 7.74, 4.51], "Al7": [7.26, 5.74, 0.93], "Al23": [9.1, 6.98, 3.01], "Al24": [0.24, 5.81, 1.18], "Al31": [2.37, 6.33, 2.9], "O45": [2.34, 4.48, 3.26], "O58": [3.15, 5.66, 5.23], "O59": [8.29, 5.76, 4.08], "O71": [6.65, 4.96, 5.88], "O75": [8.83, 6.21, 1.43], "O84": [4.74, 4.03, 4.11], "O87": [1.83, 6.74, 1.1], "O97": [8.36, 8.66, 2.67], "O100": [3.79, 8.14, 10.5], "O108": [10.31, 6.25, 9.82], "C110": [0.43, 6.44, 3.23]}}]}